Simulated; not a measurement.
{"formula": "Fe3CoGa", "space_group": "Cm", "property": "electric field gradients and quadrupole couplings", "method": {"name": "r²SCAN", "program": "dft", "known_error": "In our tests on 74 crystals, none a known magnet or with a U, 83 quadrupole couplings lay typically 10% from the measured ones, but small ones can be far off, and in four salts with nearly degenerate d orbitals Fe's Mössbauer splittings were mostly 1.6 to 3 times too large."}, "notes": ["The gradients are for atoms at rest. Vzz is the tensor's principal value of largest size. A coupling is the size of eQVzz/h, for the isotope's tabulated quadrupole moment Q (Stone, IAEA, INDC(NDS)-0833, 2021). A site's number counts its element's sites in the structure's order.", "The gradients are those of the magnetic state, whose order, uneven filling of the orbitals or slight distortion can give a site a gradient or an asymmetry that the structure's symmetry forbids. Where it makes a site's atoms differ, the largest is given. An NQR line leaves out the hyperfine field of that order, which would split it.", "The remaining notes are on the crystal's structure and ground state.", "r²SCAN puts the magnetic metals Cr, Fe and Co too low in energy beside many of their compounds, so one that has been made can seem unstable, most of all where that element is among its competing phases.", "r²SCAN can give a metal moments that are too large, or that the real one lacks, and can choose the wrong order."], "caution": "Some of these results are doubtful; see the notes after them.", "structure": {"cell": {"a": 11.75, "b": 4.123, "c": 5.017, "beta": 100.32}, "sites": [["Fe", "2a", 0, 0, 0], ["Fe", "2a", 0.0096, 0, 0.5051], ["Fe", "2a", 0.2008, 0, 0.3994], ["Fe", "2a", 0.2046, 0, 0.9035], ["Fe", "2a", 0.4072, 0, 0.7891], ["Fe", "2a", 0.6092, 0, 0.1962], ["Co", "2a", 0.5982, 0, 0.6956], ["Co", "2a", 0.8002, 0, 0.0941], ["Ga", "2a", 0.4038, 0, 0.2786], ["Ga", "2a", 0.7993, 0, 0.6061]], "relaxed_in": "r²SCAN", "starting_structure": "a calculated one from the Alexandria database"}, "values": {"sites": {"Fe1": {"Vzz_1e21_V_per_m2": -0.86, "asymmetry": 0.86}, "Fe2": {"Vzz_1e21_V_per_m2": 3.94, "asymmetry": 0.85}, "Fe3": {"Vzz_1e21_V_per_m2": -2.32, "asymmetry": 0.07}, "Fe4": {"Vzz_1e21_V_per_m2": 2.33, "asymmetry": 0.92}, "Fe5": {"Vzz_1e21_V_per_m2": 3.97, "asymmetry": 0.64}, "Fe6": {"Vzz_1e21_V_per_m2": -3.18, "asymmetry": 0.43}, "Co1": {"Vzz_1e21_V_per_m2": 1.47, "asymmetry": 0.5, "isotope": "59Co", "quadrupole_coupling_size_MHz": 14.9, "highest_NQR_line_MHz": 3.12}, "Co2": {"Vzz_1e21_V_per_m2": 2.11, "asymmetry": 0.94, "isotope": "59Co", "quadrupole_coupling_size_MHz": 21.5, "highest_NQR_line_MHz": 4.16}, "Ga1": {"Vzz_1e21_V_per_m2": -0.99, "asymmetry": 0.77, "Vzz_axis": "at 38° to its shortest bond (to Fe)", "isotope": "69Ga", "quadrupole_coupling_size_MHz": 4.11, "highest_NQR_line_MHz": 2.25}, "Ga2": {"Vzz_1e21_V_per_m2": 2.72, "asymmetry": 0.37, "Vzz_axis": "at 37° to its shortest bond (to Co)", "isotope": "69Ga", "quadrupole_coupling_size_MHz": 11.3, "highest_NQR_line_MHz": 5.75}}}, "ground_state": {"method": "r²SCAN", "program": "dft", "energy_above_hull_meV_per_atom": 57, "magnetic_order": "ferromagnetic"}, "notes_on_the_results": {"notes": ["By Löwdin's projections, Ga1's p orbital along the axis of Vzz holds 1.01 electrons, and the two across it 0.96 each on average; Ga2's p orbital along the axis of Vzz holds 0.91 electrons, and the two across it 0.99 each on average. These counts move charge from anions to cations, so they compare only between sites with like neighbours, and to about 0.03 electron. In our tests an imbalance of under 0.2 electron followed the gradient poorly.", "At Fe1, Fe2, Fe3, Fe4, Fe5, Fe6, Co1 and Co2, a coarser mesh of k-points may change the gradient by up to a quarter, or by 0.04 × 10²¹ V/m² where it is small.", "Where the asymmetry is near 1, Vzz's sign and axis say little."]}, "run_times": {"this_property": ["r²SCAN single point with electric field gradients, 2 runs (10 atoms, spin-polarised): 4.2 min (1,600 k-points) and 7.9 min (3,360 k-points) on 16 vCPUs (AMD EPYC).", "r²SCAN single point (10 atoms, 800 k-points, spin-polarised): 2.4 min on 16 vCPUs (AMD EPYC).", "Together these used 3.8 vCPU-hours."]}}